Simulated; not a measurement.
{"material": "amorphous SiO₂/largely crystalline HfO₂ with an oxide layer of 75% Th and 25% Ba", "family": "dipole layers between amorphous silica and largely crystalline hafnia", "design": {"dopant": "Th", "codopant": "Ba", "share": 25}, "added_cations_1e14_per_cm2": {"Ba": 1.81, "Th": 5.44}, "method": "Learned potentials made this structure. NEP89 quenched the two films, and PET-MAD relaxed them, and then, with every mass set to 25 u, melted the middle of the stack at 5000 K, held it at 3200 K for 4.5 ps, cooled it to 1400 K in 9 ps and then to 100 K, and relaxed it. r²SCAN at 500 eV (PAW, Γ point, dipole correction) then relaxed it for up to 12 steps, towards 0.12 eV/Å. Atoms tagged 0 stayed where the potentials put them, and those tagged 2 moved as one body. The undoped stacks' and crystalline oxides' values were calculated beforehand in the DFT code, with the same PAW files. A threshold shift is the vacuum step of a blank, which is the same stack with a layer of HfO₂, less this stack's.", "check_against_measurements": "This method missed its check: for six elements, differences between mean shifts were 0.32 V off, where 0.25 was allowed and predicting no change gives 0.44. That supports a large change's direction, and not its size. The other quantities are unchecked. No measured shift was compared for Ba. No measured shift was compared for Th.", "limits": "There is no silicon channel, gate metal or fixed charge, and the layer was put at the interface by hand. The potentials have no explicit long-range electrostatics. PET-MAD's energies favour large dipoles more than r²SCAN's do, so it probably exaggerates differences between layers. The slab's free faces can set its gap. The melt's height is fixed by an assumed volume for each oxide, which the added thickness mostly repeats.", "note": "This is one small glass. Its step scatters from glass to glass by 0.6 to 1.2 V, depending on the layer, so only the mean of many is a prediction. A state's shares are as the DFT code divides it among the atoms, and another division would give other shares.", "zero_of_the_shifts": "The blank only adds HfO₂ to HfO₂, which should shift nothing, yet its vacuum step lies 0.26 ± 0.05 V from that of the stack with no layer, for an unknown cause. So the zero of these shifts is unsure by about that much, and those from the blank were mostly more negative than the measured ones.", "threshold_shift_of_all_cells_V": {"mean": -0.793, "standard_error": 0.072, "cells": 128, "mean_from_the_stack_with_no_layer": -0.529}, "r2SCAN": {"vacuum_step_hafnia_less_silica_eV": -0.032, "slab_gap_eV": 2.874, "highest_filled_state_shares": {"Si": 0.0, "O": 0.95, "Hf": 0.05, "Ba": 0.0, "Th": 0.0}, "lowest_empty_state_shares": {"Si": 0.46, "O": 0.53, "Hf": 0.0, "Ba": 0.01, "Th": 0.0}, "threshold_shift_V": -0.82, "largest_force_left_eV_per_angstrom": 0.068, "dopants": {"Ba": {"effective_coordination_number": 5.05, "oxygen_bond_angstrom": 2.691, "share_of_its_oxygens_on_Si": 0.5, "share_of_its_oxygens_on_Hf": 0.1}, "Th": {"effective_coordination_number": 5.5, "oxygen_bond_angstrom": 2.346, "share_of_its_oxygens_on_Si": 0.46, "share_of_its_oxygens_on_Hf": 0.46}}, "Si_O_Si_bridges": 41, "oxygens_on_one_Si": 13, "O_O_bonds": 0}, "structure_from_the_learned_potentials": {"cell_angstrom": [10.5, 10.5, 30.0], "elements": "Si O Si O O O O O O Si O O O O Si Si O Si O Si O O O O Si O Si Si O O Si O O Si Si Si O O O Si O Si O O O Si Si Si Si O O O O O O O O O O O Si Si O O Si O O Si O O O O O O O Hf Hf O O Hf O O O Hf O O Hf O Hf O O Hf O Hf O O Hf Hf O O Hf O O Hf O O O O Hf Hf Hf O O O O O Hf O Hf O O O O O O O O Hf Hf O O O Hf Hf Hf O O O O O O Hf Hf O O Ba Th O O O O O O O O Th O Th Th Th O O Th O Ba O", "tags": "0001010000110101000111100111100111110110010100100001100100011101111000111121211111212121212121111122121121212222111221222221121112212212122212221111111111111111111111", "positions_angstrom": [[9.522, 5.212, 6.593], [1.116, 10.161, 7.804], [8.882, 2.516, 6.586], [2.404, 9.503, 11.723], [2.77, 6.05, 5.761], [8.522, 3.135, 12.797], [8.828, 3.955, 5.809], [6.67, 3.954, 9.159], [2.35, 8.626, 5.878], [1.227, 9.735, 6.214], [0.338, 8.649, 12.771], [9.624, 5.515, 12.362], [7.623, 1.512, 6.319], [4.615, 7.993, 10.449], [9.323, 7.994, 6.533], [3.416, 4.364, 9.308], [2.025, 3.406, 5.498], [4.542, 7.228, 9.044], [2.175, 1.933, 7.549], [3.145, 0.292, 11.13], [9.242, 9.358, 14.758], [0.753, 1.749, 9.763], [2.466, 1.687, 11.711], [5.944, 7.46, 8.225], [6.15, 8.318, 6.845], [4.671, 0.304, 11.543], [8.354, 6.479, 11.906], [9.934, 7.871, 9.661], [2.927, 0.329, 9.531], [8.635, 5.38, 7.961], [1.447, 2.0, 6.092], [7.145, 10.276, 11.033], [6.257, 2.448, 11.159], [9.718, 8.133, 13.831], [9.488, 3.978, 11.863], [1.497, 2.708, 10.889], [1.71, 0.561, 5.371], [4.254, 3.023, 9.56], [5.861, 8.984, 13.107], [3.375, 7.465, 6.329], [9.518, 6.581, 5.75], [6.77, 5.848, 16.276], [7.717, 8.217, 6.425], [4.277, 5.683, 9.642], [3.365, 7.484, 7.954], [2.111, 4.739, 6.474], [1.529, 8.134, 11.789], [8.258, 4.146, 8.936], [6.875, 0.624, 7.485], [3.033, 4.495, 7.77], [9.944, 7.774, 8.039], [8.445, 7.731, 12.908], [0.431, 3.211, 12.004], [5.924, 9.937, 6.937], [8.842, 2.826, 8.184], [9.543, 9.431, 10.135], [4.935, 7.755, 5.874], [0.576, 4.932, 6.973], [10.242, 9.147, 5.844], [0.88, 7.703, 10.33], [8.154, 10.097, 9.883], [5.815, 2.672, 9.652], [5.98, 1.523, 8.478], [8.747, 7.012, 10.375], [6.001, 10.399, 12.357], [9.07, 4.123, 10.318], [10.343, 7.047, 14.834], [1.67, 0.915, 8.701], [10.326, 1.927, 6.214], [8.086, 10.448, 8.33], [2.105, 4.058, 10.245], [2.373, 6.909, 12.34], [1.528, 6.269, 17.137], [6.699, 1.234, 18.878], [1.462, 4.658, 24.625], [1.71, 10.237, 19.125], [8.468, 6.102, 23.095], [3.258, 1.162, 18.921], [4.964, 3.63, 20.577], [10.247, 7.937, 20.58], [1.41, 3.658, 20.525], [1.336, 1.119, 20.725], [6.711, 2.267, 22.619], [10.156, 2.578, 20.381], [1.456, 2.214, 24.562], [3.191, 4.073, 18.818], [3.211, 3.51, 24.201], [10.294, 9.454, 19.076], [6.712, 3.517, 24.205], [3.705, 7.21, 14.767], [4.966, 9.908, 24.621], [3.163, 2.592, 20.369], [10.209, 7.51, 22.604], [3.333, 7.753, 20.559], [6.824, 3.948, 18.837], [9.621, 1.594, 18.643], [8.396, 10.396, 19.193], [5.044, 10.41, 19.265], [6.716, 10.237, 22.808], [8.468, 9.914, 24.619], [6.735, 2.548, 20.448], [3.216, 4.981, 22.809], [1.607, 8.915, 20.68], [6.73, 7.878, 20.587], [10.212, 10.236, 22.798], [1.485, 6.373, 20.799], [3.21, 2.26, 22.613], [6.843, 4.555, 15.216], [4.966, 0.851, 23.099], [10.215, 8.763, 24.187], [1.463, 0.848, 23.086], [10.204, 2.264, 22.607], [5.007, 1.129, 20.919], [1.575, 9.264, 17.138], [8.535, 6.452, 21.01], [8.464, 2.222, 24.571], [4.966, 6.099, 23.098], [8.449, 1.16, 20.935], [3.217, 8.762, 24.191], [6.726, 7.515, 22.613], [3.219, 7.508, 22.609], [3.217, 10.233, 22.801], [4.96, 4.66, 24.629], [4.924, 6.336, 20.971], [4.964, 8.956, 20.841], [1.465, 7.466, 24.557], [10.17, 4.193, 18.747], [1.516, 5.257, 19.037], [8.416, 5.317, 19.316], [8.475, 7.471, 24.57], [6.714, 4.987, 22.816], [3.434, 6.567, 18.912], [8.463, 0.855, 23.093], [1.464, 6.094, 23.091], [5.046, 5.16, 19.16], [4.958, 2.217, 24.575], [10.035, 6.781, 18.94], [4.97, 7.467, 24.568], [8.465, 4.665, 24.626], [10.214, 4.981, 22.805], [8.499, 8.971, 20.745], [6.72, 8.764, 24.197], [10.211, 3.511, 24.197], [1.466, 9.908, 24.612], [6.855, 7.36, 15.651], [1.619, 5.225, 14.659], [4.667, 6.956, 12.624], [8.483, 3.729, 20.696], [8.467, 9.513, 17.273], [8.172, 5.548, 17.157], [6.938, 5.738, 12.063], [10.355, 3.183, 15.568], [6.711, 6.489, 19.192], [4.539, 4.763, 13.077], [6.674, 9.242, 19.083], [10.219, 8.043, 16.979], [7.961, 1.383, 15.735], [6.297, 3.484, 13.23], [6.924, 9.718, 15.609], [3.631, 7.792, 16.855], [5.09, 9.644, 16.882], [3.412, 9.113, 18.935], [8.722, 3.072, 16.894], [6.459, 0.953, 13.475], [9.991, 1.245, 14.013], [5.316, 5.789, 17.098]]}, "structure_after_r2SCAN": {"cell_angstrom": [10.5, 10.5, 30.0], "elements": "Si O Si O O O O O O Si O O O O Si Si O Si O Si O O O O Si O Si Si O O Si O O Si Si Si O O O Si O Si O O O Si Si Si Si O O O O O O O O O O O Si Si O O Si O O Si O O O O O O O Hf Hf O O Hf O O O Hf O O Hf O Hf O O Hf O Hf O O Hf Hf O O Hf O O Hf O O O O Hf Hf Hf O O O O O Hf O Hf O O O O O O O O Hf Hf O O O Hf Hf Hf O O O O O O Hf Hf O O Ba Th O O O O O O O O Th O Th Th Th O O Th O Ba O", "tags": "0001010000110101000111100111100111110110010100100001100100011101111000111121211111212121212121111122121121212222111221222221121112212212122212221111111111111111111111", "positions_angstrom": [[9.522, 5.212, 6.593], [1.116, 10.161, 7.804], [8.882, 2.516, 6.586], [2.524, 9.493, 11.72], [2.77, 6.05, 5.761], [8.606, 3.082, 12.74], [8.828, 3.955, 5.809], [6.67, 3.954, 9.159], [2.35, 8.626, 5.878], [1.227, 9.735, 6.214], [0.381, 8.618, 12.531], [9.665, 5.512, 12.35], [7.623, 1.512, 6.319], [4.605, 8.03, 10.414], [9.323, 7.994, 6.533], [3.45, 4.364, 9.299], [2.025, 3.406, 5.498], [4.542, 7.228, 9.044], [2.175, 1.933, 7.549], [3.202, 0.289, 11.084], [9.358, 9.564, 14.457], [0.763, 1.752, 9.764], [2.502, 1.673, 11.686], [5.944, 7.46, 8.225], [6.15, 8.318, 6.845], [4.747, 0.347, 11.391], [8.42, 6.484, 11.854], [10.031, 7.895, 9.646], [2.934, 0.322, 9.496], [8.635, 5.38, 7.961], [1.447, 2.0, 6.092], [7.274, 10.374, 11.057], [6.301, 2.464, 11.16], [9.77, 8.242, 13.644], [9.54, 3.981, 11.839], [1.542, 2.71, 10.869], [1.71, 0.561, 5.371], [4.275, 3.019, 9.55], [5.928, 9.039, 12.973], [3.375, 7.465, 6.329], [9.518, 6.581, 5.75], [7.036, 6.142, 16.078], [7.717, 8.217, 6.425], [4.312, 5.681, 9.623], [3.365, 7.484, 7.954], [2.111, 4.739, 6.474], [1.652, 8.114, 11.669], [8.258, 4.146, 8.936], [6.875, 0.624, 7.485], [3.033, 4.495, 7.77], [9.944, 7.774, 8.039], [8.467, 7.764, 12.815], [0.5, 3.246, 11.978], [5.924, 9.937, 6.937], [8.842, 2.826, 8.184], [9.627, 9.458, 10.097], [4.935, 7.755, 5.874], [0.576, 4.932, 6.973], [10.242, 9.147, 5.844], [1.031, 7.738, 10.18], [8.236, 10.127, 9.882], [5.836, 2.665, 9.666], [5.98, 1.523, 8.478], [8.868, 7.009, 10.344], [6.036, 10.468, 12.271], [9.109, 4.124, 10.295], [10.418, 7.206, 14.684], [1.67, 0.915, 8.701], [10.326, 1.927, 6.214], [8.086, 10.448, 8.33], [2.139, 4.062, 10.226], [2.47, 6.876, 12.222], [1.771, 6.594, 16.891], [6.982, 1.555, 18.562], [1.736, 5.0, 24.339], [1.953, 10.559, 18.85], [8.741, 6.445, 22.809], [3.51, 1.479, 18.62], [5.244, 3.957, 20.298], [10.512, 8.277, 20.322], [1.688, 3.988, 20.263], [1.6, 1.45, 20.429], [6.984, 2.609, 22.333], [10.429, 2.904, 20.093], [1.729, 2.556, 24.276], [3.46, 4.379, 18.553], [3.484, 3.852, 23.915], [10.558, 9.749, 18.796], [6.986, 3.859, 23.92], [3.832, 7.384, 14.57], [5.239, 10.25, 24.336], [3.444, 2.901, 20.078], [10.482, 7.852, 22.318], [3.59, 8.087, 20.287], [7.114, 4.251, 18.557], [9.89, 1.899, 18.352], [8.667, 10.71, 18.921], [5.298, 10.711, 18.931], [6.989, 10.579, 22.522], [8.742, 10.257, 24.334], [6.999, 2.851, 20.162], [3.489, 5.323, 22.524], [1.866, 9.258, 20.423], [6.987, 8.211, 20.304], [10.485, 10.578, 22.512], [1.76, 6.707, 20.538], [3.484, 2.602, 22.328], [7.127, 4.786, 15.097], [5.239, 1.193, 22.814], [10.489, 9.106, 23.902], [1.736, 1.19, 22.801], [10.477, 2.606, 22.322], [5.277, 1.462, 20.602], [1.808, 9.527, 16.832], [8.809, 6.795, 20.74], [8.737, 2.564, 24.285], [5.239, 6.441, 22.812], [8.719, 1.484, 20.644], [3.49, 9.104, 23.906], [6.999, 7.857, 22.327], [3.492, 7.85, 22.323], [3.491, 10.575, 22.515], [5.233, 5.002, 24.344], [5.195, 6.68, 20.69], [5.226, 9.293, 20.529], [1.738, 7.809, 24.271], [10.43, 4.49, 18.498], [1.776, 5.56, 18.806], [8.697, 5.632, 19.088], [8.748, 7.813, 24.284], [6.988, 5.33, 22.53], [3.683, 6.873, 18.65], [8.736, 1.197, 22.807], [1.738, 6.436, 22.805], [5.313, 5.48, 18.904], [5.232, 2.559, 24.289], [10.324, 7.067, 18.71], [5.244, 7.81, 24.282], [8.738, 5.007, 24.34], [10.487, 5.323, 22.52], [8.756, 9.305, 20.468], [6.994, 9.107, 23.912], [10.484, 3.853, 23.911], [1.74, 10.25, 24.326], [7.068, 7.638, 15.44], [1.753, 5.37, 14.506], [4.797, 6.978, 12.58], [8.747, 4.048, 20.44], [8.758, 9.828, 16.997], [8.467, 5.907, 16.929], [7.005, 5.746, 11.963], [10.549, 3.433, 15.38], [6.989, 6.797, 18.934], [4.654, 4.767, 13.113], [6.945, 9.554, 18.779], [10.424, 8.264, 16.76], [8.115, 1.695, 15.45], [6.414, 3.5, 13.258], [7.131, 10.008, 15.439], [3.793, 8.089, 16.629], [5.267, 9.984, 16.674], [3.636, 9.427, 18.663], [8.866, 3.359, 16.67], [6.363, 1.014, 13.441], [10.36, 1.392, 14.0], [5.58, 6.046, 16.87]]}, "run_times": ["melt and quench of 2 cells with the learned potential PET-MAD, 64 runs (166 atoms): 2,287 to 4,981 s each on 4 vCPUs (AMD EPYC, Intel Xeon).", "r²SCAN relaxation, 128 runs (166 atoms): 161 to 1,592 s each on 16 vCPUs (AMD EPYC, Intel Xeon).", "HSE06 single point, 4 runs (166 atoms): 442 to 631 s each on 16 vCPUs (AMD EPYC)."]}